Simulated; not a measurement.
{"formula": "Cr3Rh2Ir3", "space_group": "Immm", "property": "Bader charges", "method": {"name": "r²SCAN, with Bader's analysis of the density", "program": "our DFT code", "known_error": "In our tests on over 100 crystals, our DFT code's and VASP's mean charges of an element differed by 0.01 e in the median, and by about 0.3 e at most, in perchlorates, where our DFT code's match a calculation with all the electrons."}, "notes": ["Sites are numbered by element in the order of the structure's list, and are given only where an element's atoms differ by 0.05 e or more.", "A Bader charge is not an oxidation state: in a salt it's usually smaller, and in an alloy it also counts how the atoms share the space.", "Our own script averages the atoms' charges, and gives any maximum of the density on a bond between two like atoms of a non-metal or metalloid to those atoms.", "Electrons between the atoms, as in an electride, count as an atom's unless the density has a maximum there.", "The values leave out spin–orbit coupling.", "The remaining notes are on the crystal's structure and ground state.", "r²SCAN puts the magnetic metals Cr, Fe and Co too low in energy beside many of their compounds, so one that has been made can seem unstable, most of all where that element is among its competing phases.", "r²SCAN can give a metal moments that are too large, or that the real one lacks, and can choose the wrong order.", "r²SCAN's large moments on Cr made several metals' volumes over 5% too large in our tests."], "caution": "The crystal's structure or ground state is in some doubt; see the notes after the results.", "values": {"mean_charges_e": {"Cr": 0.97, "Rh": -0.26, "Ir": -0.8}, "charges_of_unlike_sites_e": {"Cr1": 0.94, "Cr2": 0.99, "Ir1": -0.9, "Ir2": -0.75}, "mean_basin_volumes_Å3": {"Cr": 9.5, "Rh": 14.4, "Ir": 17.3}}, "structure": {"cell": {"a": 3.748, "b": 3.8, "c": 15.337}, "sites": [["Cr", "2a", 0, 0, 0], ["Cr", "4j", 0.5, 0, 0.3775], ["Rh", "4i", 0, 0, 0.2514], ["Ir", "2c", 0.5, 0.5, 0], ["Ir", "4j", 0.5, 0, 0.1264]], "relaxed_in": "r²SCAN", "starting_structure": "a calculated one from the Alexandria database"}, "ground_state": {"method": "r²SCAN", "program": "our DFT code", "energy_above_hull_meV_per_atom": 16, "magnetic_order": "ferrimagnetic", "kind_of_order_is_decided_in_this_method": false}, "notes_on_the_results": {"notes": ["The remaining notes are on the crystal's structure and ground state.", "The magnetic order is undecided, since the lowest states are too close to rank with confidence."]}, "run_times": {"this_property": ["Our DFT code, r²SCAN single point with Bader charges (8 atoms, 800 k-points, spin-polarised): 38 s on 16 vCPUs (AMD EPYC)."]}}